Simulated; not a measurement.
{"formula": "Ce2Co15Al2", "space_group": "R-3m", "property": "magnetic moments under pressure", "method": {"name": "r²SCAN, from cells of slightly less and more volume with the shape and atoms relaxed, at 0 K", "program": "dft", "known_error": "In our tests of r²SCAN on three strongly magnetic metals, the net moment's fall with pressure was within 12% of the measured one in two of them, but three times too small in YFe₂, and in 29 crystals whose d ln m/d ln V was 1 or more, another meta-GGA found no magnetic order in half, and typically differed by a factor of two in the rest."}, "notes": ["The remaining notes are on the crystal's structure and ground state.", "r²SCAN leaves the 4f electron of trivalent Ce at the Fermi level, which can make an insulator a metal. A partly filled 4f shell has several states in r²SCAN, and a calculation can end in one that is up to 0.1 eV per atom above the lowest. r²SCAN puts the magnetic metals Cr, Fe and Co too low in energy beside many of their compounds, so one that has been made can seem unstable, most of all where that element is among its competing phases.", "r²SCAN can give a metal moments that are too large, or that the real one lacks, and can choose the wrong order."], "structure": {"cell": {"a": 8.33, "c": 12.33}, "sites": [["Ce", "6c", 0, 0, 0.3561], ["Co", "9d", 0.5, 0, 0.5], ["Co", "18f", 0.2829, 0, 0], ["Co", "18h", 0.1674, 0.8326, 0.1848], ["Al", "6c", 0, 0, 0.1052]], "relaxed_in": "r²SCAN", "starting_structure": "a calculated one from the Materials Project"}, "values": {"log_moment_slope_with_log_volume": 0.8, "hydrostatic_bulk_modulus_GPa": 153}, "ground_state": {"method": "r²SCAN", "program": "dft", "energy_above_hull_meV_per_atom": 44, "magnetic_order": "ferrimagnetic"}, "notes_on_the_results": {"notes": ["With 2% less and more volume (steps of 0.02 in ln V), and the shape and atoms relaxed, in the same magnetic order, the pressure changes by +3.21 and −2.93 GPa, which is a bulk modulus of 153 GPa. Each 1% of volume changes a by 0.32% and c by 0.36%.", "The integral of the spin density's size, which is 1.66 μB per atom, changes by −1.64% when squeezed and by +1.58% when stretched, so d ln m/d ln V is 0.80. The net moment changes by −0.220 and +0.194 μB per formula unit."]}, "run_times": {"this_property": ["r²SCAN relaxation in a fixed cell, 5 runs (19 atoms, 400 k-points, spin-polarised): from 2.5 min (3 steps) to 7.0 min (5 steps) on 16 vCPUs, summing to 22 min."]}}